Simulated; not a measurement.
{"formula": "PbSeO3", "space_group": "P2_1/c", "property": "orbital make-up of the electronic states", "method": {"name": "r²SCAN, with Löwdin's projections of the states", "program": "our DFT code", "known_error": "In our tests on 61 crystals, our DFT code and VASP agreed within 0.05 eV on a centre and 1 point on a share nine times in ten, but another choice of orbitals often changes a share by 10 to 60% of itself, and typically moves a centre by 0.1 eV, or by 0.3 for an early metal's d and 0.7 for a metal's p."}, "notes": ["Our DFT code projects the states on free atoms' orbitals, made orthogonal by Löwdin's method, and our own script averages over energy, so counts and shares are approximate.", "A shell's centre is the mean energy of the middle 80% of its filled states, over all its element's atoms, and its marks are the means around their 10% and 90% points. Its count includes its share of the bonds, so a formally empty shell has one too.", "What a shell has below the lowest energy that is counted, as in the 2s bands of N, O and F, is left out, so its count can be short.", "Energies are from the valence-band top, and states are counted down to −12 eV, or −17 for Pb 6s. A shell may have gaps between its marks, so its centre is a mean and needn't be a level. Weight in a distant band can pull a mark far out, and the centre too.", "The shares of the highest filled and the lowest empty state are means over any states that are degenerate with them. Those within 0.3 eV can differ, since a flatter band nearby can outweigh that state.", "The rest of the states lies in shells that aren't named, such as most elements' outer s, or in no orbital, as between the atoms.", "These states are calculated without spin–orbit coupling, which would split Pb 6p and Se 4p.", "The remaining notes are on the crystal's structure and ground state.", "The gap in r²SCAN is typically 20 to 30% too narrow, by our tests.", "With spin–orbit coupling a gap in r²SCAN is usually too narrow, so it needn't be nearer the real one than the gap without."], "caution": "The crystal's structure or ground state is in some doubt; see the notes after the results.", "values": {"filled_shells": {"Pb 6s": {"electrons_per_atom": 1.9, "centre_eV": -5.39, "lower_mark_eV": -7.3, "upper_mark_eV": -0.7}, "Pb 6p": {"electrons_per_atom": 0.9, "centre_eV": -3.17, "lower_mark_eV": -6.5, "upper_mark_eV": -1.0}, "Se 4p": {"electrons_per_atom": 2.1, "centre_eV": -4.86, "lower_mark_eV": -6.9, "upper_mark_eV": -1.4}, "O 2p": {"electrons_per_atom": 4.9, "centre_eV": -2.71, "lower_mark_eV": -6.3, "upper_mark_eV": -0.7}}, "shares_within_0.3_eV_of_the_valence_band_top_percent": {"O 2p": 70, "Pb 6s": 13, "Se 4p": 6, "Pb 6p": 2, "the rest": 9}, "shares_within_0.3_eV_of_the_conduction_band_bottom_percent": {"Pb 6p": 43, "Se 4p": 25, "O 2p": 14, "Pb 6s": 1, "the rest": 17}, "shares_of_the_highest_filled_state_percent": {"O 2p": 69, "Pb 6s": 15, "Se 4p": 5, "Pb 6p": 2, "the rest": 10}, "shares_of_the_lowest_empty_state_percent": {"Pb 6p": 39, "Se 4p": 27, "O 2p": 15, "the rest": 17}}, "structure": {"cell": {"a": 9.21, "b": 8.089, "c": 8.873, "beta": 103.71}, "sites": [["Pb", "4e", 0.0011, 0.1633, 0.1756], ["Pb", "4e", 0.3981, 0.6843, 0.7727], ["Se", "4e", 0.203, 0.5071, 0.0502], ["Se", "4e", 0.3217, 0.1006, 0.9417], ["O", "4e", 0.1304, 0.6761, 0.1244], ["O", "4e", 0.1329, 0.1283, 0.8739], ["O", "4e", 0.1551, 0.5561, 0.8564], ["O", "4e", 0.3269, 0.6104, 0.4572], ["O", "4e", 0.352, 0.156, 0.13], ["O", "4e", 0.3866, 0.5544, 0.1018]], "relaxed_in": "r²SCAN", "starting_structure": "a measured one from the Crystallography Open Database"}, "ground_state": {"method": "r²SCAN", "program": "our DFT code", "energy_above_hull_meV_per_atom": 0, "magnetic_order": "none"}, "notes_on_the_results": {"notes": ["The remaining notes are on the crystal's structure and ground state.", "The ground state's band edges weren't searched for again with spin–orbit coupling, so its gap with that may be too wide."]}, "run_times": {"this_property": ["Our DFT code, r²SCAN single point with density of states (40 atoms, 3×3×3 k-mesh, 7×7×7 k-mesh for the density of states): 2.0 min on 16 vCPUs (AMD EPYC)."]}}